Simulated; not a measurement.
{"series": "Loss of a proton from Hg(II) with 1 × L, at a net charge of 0", "what_changes": "the ligand L", "about": "These values are gathered from the members' own records, and the series may have further members that aren't given here. A pair of members is compared in the methods that have both. The methods disagree on it if two put it in opposite orders, each by more than any stated margin, and it's otherwise too close to tell if one is within that margin. Signs are counted likewise. A percentage is null where the mean size is within the margin. Agreement between methods doesn't show that they're right.", "quantities": [{"quantity": "pKa, with 12 outer waters", "methods_and_checks": ["Single points in def2-TZVPD and SMD water, with any CCSD(T) in a local approximation (DLPNO) and near its basis limit, on B3LYP-D4's structures and vibrations of the lowest forms that a learned potential proposed, at 25 °C. Any CCSD(T) has ωB97M-V's outer waters. All methods share their arrangements, which scatter by about 6 kJ/mol a solute, so small differences between members may be chance. Against 183 pKa values of complexes and oxoacids that were measured, or follow from measured constants, ωB97M-V's values with 12 outer waters were 1.6 powers of ten off on average (26% of their mean size), with a mean error of −0.3. The other methods' average misses were: PBE0-D3(BJ) 2.2, r²SCAN-D4 2.6, CCSD(T) 2.1 (on 81). Between like-charged cases that differ only in the ion or the ligand, the 1548 changes were off by 55% of their measured mean size, and 90% of the 1221 of a power of ten or more had the right sign. Within one oxidation state, the 563 changes were off by 80% of their measured mean size, and 85% of the 362 of a power of ten or more had the right sign. The check of ωB97M-V, whose marks were 2 powers of ten, 50% and 85%, was missed. "], "members": [{"member": "malonate", "note": "[Hg(C₃H₃O₄)(OH)(H₂O)₂] ⇌ [Hg(C₃H₂O₄)(OH)(H₂O)₂]⁻ + H⁺. Its record lists a doubt.", "ωB97M-V": 4.5, "PBE0-D3(BJ)": 3.3, "r²SCAN-D4": 3.2}, {"member": "oxalate", "note": "[Hg(C₂O₄)(H₂O)₃] ⇌ [Hg(C₂O₄)(OH)(H₂O)]⁻ + H₂O + H⁺.", "ωB97M-V": 7.2, "PBE0-D3(BJ)": 4.1, "r²SCAN-D4": 4.9, "CCSD(T)": 5.3}, {"member": "sulfate", "note": "[Hg(SO₄)(H₂O)₅] ⇌ [Hg(SO₄)(OH)(H₂O)₂]⁻ + 2 H₂O + H⁺.", "ωB97M-V": 6.2, "PBE0-D3(BJ)": 0.9, "r²SCAN-D4": 1.9, "CCSD(T)": 2.1}], "agreement": {"margin": 0.5, "all methods": {"on_each_member's_sign": {"agree": 3, "disagree": 0}, "on_each_pair's_order": {"agree": 2, "disagree": 1}}, "PBE0-D3(BJ) against ωB97M-V": {"on_each_member's_sign": {"agree": 3, "disagree": 0}, "on_each_pair's_order": {"agree": 2, "disagree": 1}, "mean_difference": -3.2, "mean_absolute_difference_as_percent_of_the_mean_size": 53.6, "mean_absolute_difference_in_changes_between_members_as_percent_of_their_mean_size": 151.9}, "r²SCAN-D4 against ωB97M-V": {"on_each_member's_sign": {"agree": 3, "disagree": 0}, "on_each_pair's_order": {"agree": 2, "disagree": 1}, "mean_difference": -2.63, "mean_absolute_difference_as_percent_of_the_mean_size": 44.1, "mean_absolute_difference_in_changes_between_members_as_percent_of_their_mean_size": 111.1}, "CCSD(T) against ωB97M-V": {"on_each_member's_sign": {"agree": 2, "disagree": 0}, "on_each_pair's_order": {"agree": 1, "disagree": 0}, "mean_difference": -3.0, "mean_absolute_difference_as_percent_of_the_mean_size": 44.8, "mean_absolute_difference_in_changes_between_members_as_percent_of_their_mean_size": 220.0}}}, {"quantity": "pKa, with no outer waters", "methods_and_checks": ["Single points in def2-TZVPD and SMD water, with any CCSD(T) in a local approximation (DLPNO) and near its basis limit, on B3LYP-D4's structures and vibrations of the lowest forms that a learned potential proposed, at 25 °C. Each species' form was chosen by ωB97M-V, allowing for outer waters, and so needn't be its lowest without them, or in another method. Against 184 pKa values of complexes and oxoacids that were measured, or follow from measured constants, ωB97M-V's values with no outer waters were 3.7 powers of ten off on average (61% of their mean size), with a mean error of −1.6. The other methods' average misses were: PBE0-D3(BJ) 3.7, r²SCAN-D4 3.6, LC-ωPBE-D3(BJ) 3.8, CCSD(T) 4.3 (on 98). Between like-charged cases that differ only in the ion or the ligand, the 1583 changes were off by 91% of their measured mean size, and 87% of the 1256 of a power of ten or more had the right sign. Within one oxidation state, the 564 changes were off by 118% of their measured mean size, and 85% of the 363 of a power of ten or more had the right sign. The check of ωB97M-V, whose marks were 2 powers of ten, 50% and 85%, was missed. "], "members": [{"member": "malonate", "note": "[Hg(C₃H₃O₄)(OH)(H₂O)₂] ⇌ [Hg(C₃H₂O₄)(OH)(H₂O)]⁻ + H₂O + H⁺. Its record lists a doubt.", "ωB97M-V": 2.0, "PBE0-D3(BJ)": 3.7, "r²SCAN-D4": 3.0, "LC-ωPBE-D3(BJ)": 3.9, "CCSD(T)": 3.8}, {"member": "oxalate", "note": "[Hg(C₂O₄)(H₂O)₃] ⇌ [Hg(C₂O₄)(OH)(H₂O)]⁻ + H₂O + H⁺.", "ωB97M-V": 0.2, "PBE0-D3(BJ)": 0.8, "r²SCAN-D4": 0.2, "LC-ωPBE-D3(BJ)": 1.5, "CCSD(T)": 0.0}, {"member": "sulfate", "note": "[Hg(SO₄)(H₂O)₅] ⇌ [Hg(SO₄)(OH)(H₂O)₂]⁻ + 2 H₂O + H⁺.", "ωB97M-V": -1.4, "PBE0-D3(BJ)": -1.6, "r²SCAN-D4": -1.4, "LC-ωPBE-D3(BJ)": -1.0, "CCSD(T)": -3.8}], "agreement": {"margin": 0.5, "all methods": {"on_each_member's_sign": {"agree": 2, "disagree": 0, "too_close_to_tell": 1}, "on_each_pair's_order": {"agree": 3, "disagree": 0}}, "PBE0-D3(BJ) against ωB97M-V": {"on_each_member's_sign": {"agree": 2, "disagree": 0, "too_close_to_tell": 1}, "on_each_pair's_order": {"agree": 3, "disagree": 0}, "mean_difference": 0.7, "mean_absolute_difference_as_percent_of_the_mean_size": 69.4, "mean_absolute_difference_in_changes_between_members_as_percent_of_their_mean_size": 55.9}, "r²SCAN-D4 against ωB97M-V": {"on_each_member's_sign": {"agree": 2, "disagree": 0, "too_close_to_tell": 1}, "on_each_pair's_order": {"agree": 3, "disagree": 0}, "mean_difference": 0.333, "mean_absolute_difference_as_percent_of_the_mean_size": 27.8, "mean_absolute_difference_in_changes_between_members_as_percent_of_their_mean_size": 29.4}, "LC-ωPBE-D3(BJ) against ωB97M-V": {"on_each_member's_sign": {"agree": 2, "disagree": 0, "too_close_to_tell": 1}, "on_each_pair's_order": {"agree": 3, "disagree": 0}, "mean_difference": 1.2, "mean_absolute_difference_as_percent_of_the_mean_size": 100.0, "mean_absolute_difference_in_changes_between_members_as_percent_of_their_mean_size": 44.1}, "CCSD(T) against ωB97M-V": {"on_each_member's_sign": {"agree": 2, "disagree": 0, "too_close_to_tell": 1}, "on_each_pair's_order": {"agree": 3, "disagree": 0}, "mean_difference": -0.267, "mean_absolute_difference_as_percent_of_the_mean_size": 122.2, "mean_absolute_difference_in_changes_between_members_as_percent_of_their_mean_size": 123.5}}}]}